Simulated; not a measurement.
{"formula": "PCl3", "space_group": "Pnma", "property": "relaxed structure and formation energy", "method": {"name": "r²SCAN+rVV10", "program": "dft", "known_error": "On crystals of molecules or chains in our tests, it missed measured formation enthalpies by 0.07 eV per atom and volumes by 3% on average. Its competing phases and elements may have used any of our builds. Put on one zero, their energies agreed within 0.13 meV per atom in nine of ten, but about one magnetic run in fifty ended in another state."}, "notes": ["A learned potential took the relaxation's first steps, and DFT finished it. No distortion of lower symmetry was looked for, except any that an order of spins or orbitals brings, so the crystal may be unstable against one.", "The hull is built from a list of measured and predicted phases of these elements, in the same method. Most of those were relaxed by a learned potential and then loosely by DFT, which in a few left the potential's cell as it was.", "The cohesive energy is relative to free atoms, and not to free molecules.", "A label such as Cl1 counts that element's sites, in the structure's order.", "The formation energy is relative to black P (measured enthalpies usually start from red P or else from white P, which lies higher) and Cl₂ molecules.", "In a crystal of molecules, the gap in r²SCAN+rVV10 was typically 35 to 45% narrower than by G₀W₀ in our tests."], "values": {"formation_energy_eV_per_atom": -0.873, "energy_above_hull_meV_per_atom": 0, "cohesive_energy_eV_per_atom": 2.74, "band_gap_eV": 4.02, "gap_is_direct": false, "least_direct_gap_eV": 4.06, "density_g_per_cm3": 2.07, "volume_Å3_per_atom": 27.55, "magnetic_order": "none", "dimensions_of_bonding": 0, "is_polar": false, "nearest_neighbours_Å": {"P–Cl": 2.06}, "neighbours": {"P": "3 Cl at 2.06 Å", "Cl1": "1 P at 2.06 Å", "Cl2": "1 P at 2.06 Å"}, "lowest_mixture_of_other_formulas": [{"formula": "P2Cl4", "space_group": "P-1", "share_of_atoms": 0.5, "formation_energy_eV_per_atom": -0.734, "structure_is_by_analogy": true}, {"formula": "PCl5", "space_group": "C2/m", "share_of_atoms": 0.5, "formation_energy_eV_per_atom": -0.825, "structure_is_from": "the Materials Project"}], "energy_above_that_mixture_meV_per_atom": -93}, "structure": {"cell": {"a": 7.79, "b": 9.331, "c": 6.063}, "sites": [["P", "4c", 0.0133, 0.25, 0.0744], ["Cl", "4c", 0.1994, 0.25, 0.8329], ["Cl", "8d", 0.096, 0.0805, 0.2646]], "relaxed_in": "r²SCAN+rVV10", "before_relaxation": {"source": "a calculated one from the Materials Project", "space_group": "Pnma", "cell": {"a": 8.179, "b": 9.521, "c": 6.222}, "sites": [["P", "4c", 0.0193, 0.25, 0.0738], ["Cl", "4c", 0.1957, 0.25, 0.839], ["Cl", "8d", 0.0969, 0.0843, 0.259]]}}, "notes_on_the_results": {"notes": ["The strongest bonds, judged by their lengths, form separate PCl₃ groups, and the shortest contact between those is P–Cl at 3.48 Å.", "The PCl₅ in the mixture lies 8 meV per atom below a measured form, which is in space group P4/n (COD 1538496).", "Another structure of this formula, one built by analogy with a form of AsCl₃, in space group P2_12_12_1, lies 2 meV per atom below the crystal, which counts as a tie, and its volume is about 2% smaller.", "No moments survive from a start with parallel spins.", "The band gap is indirect, from a point near k = (0, 0.17, 0) to the zone-boundary point k = (0, 0.5, 0.5). The least direct gap lies at Γ. Here k is in the reciprocal axes of the conventional cell."]}, "run_times": {"relaxation_and_ground_state": ["r²SCAN+rVV10 single point (16 atoms, 24 k-points, spin-polarised): 3 s on one H100 GPU.", "r²SCAN+rVV10 relaxation (16 atoms, 24 k-points, 9 steps): 31 s on 4 vCPUs (Intel Xeon 6975P-C).", "r²SCAN+rVV10 relaxation (16 atoms, 90 k-points, 2 steps): 3 s on one H100 GPU.", "r²SCAN+rVV10 single point with band energies, 2 runs (16 atoms, 24 k-points): 8 s (bands at 19 k-points) and 10 s (bands at 58 k-points) on 16 vCPUs (AMD EPYC).", "r²SCAN+rVV10 single point with band energies (16 atoms, 24 k-points, bands at 10 k-points): 9 s on 4 vCPUs (AMD EPYC).", "Together these used 7.5 vCPU-minutes and 6 s of an H100."]}}